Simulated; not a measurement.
{"material": "amorphous SiO₂/largely crystalline HfO₂ with an oxide layer of 50% Ca and 50% Mg", "family": "dipole layers between amorphous silica and largely crystalline hafnia", "design": {"dopant": "Mg", "codopant": "Ca", "share": 50}, "added_cations_1e14_per_cm2": {"Ca": 3.63, "Mg": 3.63}, "method": "Learned potentials made this structure. NEP89 quenched the two films, and PET-MAD relaxed them, and then, with every mass set to 25 u, melted the middle of the stack at 5000 K, held it at 3200 K for 4.5 ps, cooled it to 1400 K in 9 ps and then to 100 K, and relaxed it. r²SCAN at 500 eV (PAW, Γ point, dipole correction) then relaxed it for up to 12 steps, towards 0.12 eV/Å. Atoms tagged 0 stayed where the potentials put them, and those tagged 2 moved as one body. The undoped stacks' and crystalline oxides' values were calculated beforehand in the DFT code, with the same PAW files. A threshold shift is the vacuum step of a blank, which is the same stack with a layer of HfO₂, less this stack's.", "check_against_measurements": "This method missed its check: for six elements, differences between mean shifts were 0.32 V off, where 0.25 was allowed and predicting no change gives 0.44. That supports a large change's direction, and not its size. The other quantities are unchecked. No measured shift was compared for Ca.", "limits": "There is no silicon channel, gate metal or fixed charge, and the layer was put at the interface by hand. The potentials have no explicit long-range electrostatics. PET-MAD's energies favour large dipoles more than r²SCAN's do, so it probably exaggerates differences between layers. The slab's free faces can set its gap. The melt's height is fixed by an assumed volume for each oxide, which the added thickness mostly repeats.", "note": "This is one small glass. Its step scatters from glass to glass by 0.6 to 1.2 V, depending on the layer, so only the mean of many is a prediction. A state's shares are as the DFT code divides it among the atoms, and another division would give other shares.", "zero_of_the_shifts": "The blank only adds HfO₂ to HfO₂, which should shift nothing, yet its vacuum step lies 0.26 ± 0.05 V from that of the stack with no layer, for an unknown cause. So the zero of these shifts is unsure by about that much, and those from the blank were mostly more negative than the measured ones.", "threshold_shift_of_all_cells_V": {"mean": -0.598, "standard_error": 0.076, "cells": 128, "mean_from_the_stack_with_no_layer": -0.333}, "r2SCAN": {"vacuum_step_hafnia_less_silica_eV": -0.128, "slab_gap_eV": 4.071, "highest_filled_state_shares": {"Si": 0.0, "O": 0.95, "Hf": 0.05, "Mg": 0.0, "Ca": 0.0}, "lowest_empty_state_shares": {"Si": 0.16, "O": 0.63, "Hf": 0.05, "Mg": 0.02, "Ca": 0.13}, "threshold_shift_V": -1.656, "largest_force_left_eV_per_angstrom": 0.107, "dopants": {"Ca": {"effective_coordination_number": 4.76, "oxygen_bond_angstrom": 2.387, "share_of_its_oxygens_on_Si": 0.78, "share_of_its_oxygens_on_Hf": 0.28}, "Mg": {"effective_coordination_number": 4.28, "oxygen_bond_angstrom": 2.037, "share_of_its_oxygens_on_Si": 0.44, "share_of_its_oxygens_on_Hf": 0.61}}, "Si_O_Si_bridges": 40, "oxygens_on_one_Si": 16, "O_O_bonds": 0}, "structure_from_the_learned_potentials": {"cell_angstrom": [10.5, 10.5, 29.0], "elements": "Si Si Si O O Si O Si O O O O O Si O Si O Si O O O Si O O Si O O O O O Si Si Si O Si Si O Si O O O O Si O Si O O O O O Si Si O O O Si Si O O O Si O O Si O O O O O O O O O O Hf O Hf Hf Hf O O Hf O O O O O O Hf Hf O Hf Hf O O Hf Hf O O Hf Hf Hf O O O Hf O Hf O Hf Hf O O O O O Hf O O Hf O O O O O O O O O O Hf O O O O O Hf O O Hf O O O Hf Mg O Ca Mg Ca O O O Ca O Ca Mg O Mg O O", "tags": "0111111110000101010111011111001000110011111001111100000000010000100101112111222211211221122121221212212121112212111211221111212112112221212222211111111111111111", "positions_angstrom": [[6.223, 4.49, 6.82], [6.096, 4.22, 9.895], [8.412, 2.792, 11.021], [3.209, 2.562, 12.472], [8.44, 9.901, 12.926], [1.311, 5.712, 11.11], [0.95, 4.975, 9.689], [9.985, 9.81, 12.854], [2.96, 5.62, 11.413], [4.187, 0.811, 6.169], [7.568, 8.087, 6.271], [6.368, 3.982, 8.348], [7.666, 4.291, 6.072], [6.768, 6.727, 12.844], [9.73, 7.758, 7.752], [4.624, 2.171, 11.801], [4.166, 2.169, 8.364], [6.146, 8.907, 14.886], [9.373, 4.705, 8.007], [0.739, 2.942, 18.851], [1.262, 8.336, 15.904], [0.78, 7.476, 14.601], [4.89, 8.663, 6.625], [2.501, 9.587, 11.422], [10.422, 1.608, 14.795], [5.266, 5.605, 9.965], [7.221, 7.048, 11.263], [6.513, 9.529, 10.724], [3.679, 10.112, 8.463], [10.27, 10.38, 7.48], [7.364, 10.495, 9.695], [9.988, 9.17, 8.494], [6.169, 7.696, 7.08], [6.127, 0.39, 8.645], [6.271, 7.955, 10.306], [4.468, 6.161, 11.271], [9.416, 6.224, 5.723], [9.2, 7.764, 6.218], [9.847, 3.033, 10.268], [1.04, 7.293, 10.998], [2.194, 6.696, 14.317], [0.228, 0.716, 13.356], [1.258, 8.869, 10.729], [8.571, 9.499, 9.171], [10.389, 3.931, 9.019], [4.706, 7.764, 10.9], [7.856, 1.365, 10.396], [7.544, 4.099, 10.582], [10.5, 9.79, 11.287], [0.447, 3.125, 14.448], [9.216, 4.729, 6.376], [3.746, 9.859, 6.843], [6.428, 7.874, 8.704], [5.076, 3.48, 6.215], [2.205, 9.547, 6.302], [0.645, 10.102, 6.147], [0.906, 2.618, 6.477], [0.977, 9.071, 9.114], [0.717, 1.18, 5.675], [5.135, 3.261, 10.738], [3.995, 2.358, 6.743], [5.842, 6.102, 6.782], [2.51, 2.918, 6.351], [4.596, 0.791, 9.126], [4.246, 0.918, 10.699], [0.59, 2.769, 8.097], [10.373, 3.712, 5.8], [0.599, 4.988, 12.341], [10.183, 8.895, 5.452], [7.252, 8.066, 15.681], [5.718, 1.507, 12.727], [5.337, 5.848, 12.61], [9.777, 4.619, 21.726], [2.615, 6.155, 17.797], [7.832, 4.732, 18.325], [10.193, 6.322, 14.943], [1.028, 0.484, 22.019], [6.277, 8.393, 23.116], [2.773, 3.146, 23.118], [6.277, 9.867, 21.727], [4.482, 5.986, 19.786], [9.856, 1.642, 19.414], [6.276, 1.894, 21.534], [8.813, 1.614, 15.044], [6.335, 10.486, 14.794], [4.525, 1.85, 23.491], [1.026, 1.855, 23.491], [3.187, 3.632, 18.505], [4.512, 5.006, 17.948], [9.776, 3.148, 23.119], [2.778, 9.869, 21.733], [9.753, 7.201, 19.283], [6.273, 3.145, 23.118], [9.112, 8.029, 17.393], [1.026, 7.103, 23.492], [9.78, 8.397, 23.12], [6.452, 1.888, 19.33], [2.777, 1.897, 21.533], [6.843, 0.936, 17.652], [4.526, 0.483, 22.018], [4.524, 5.731, 22.012], [7.98, 9.671, 18.085], [6.28, 7.143, 21.529], [4.588, 1.046, 19.723], [8.022, 1.85, 23.49], [8.501, 6.553, 15.975], [5.994, 3.52, 18.134], [2.6, 1.929, 19.334], [8.027, 7.1, 23.485], [1.026, 5.736, 22.016], [6.106, 7.548, 19.481], [1.022, 4.297, 23.545], [4.585, 8.548, 15.243], [8.293, 3.016, 19.221], [6.094, 9.001, 18.063], [4.525, 4.291, 23.54], [3.267, 7.294, 16.036], [1.015, 6.043, 19.912], [9.782, 1.899, 21.535], [2.777, 8.395, 23.118], [2.719, 0.615, 17.865], [7.883, 4.649, 16.271], [3.067, 8.633, 17.603], [7.988, 0.565, 19.889], [8.025, 4.292, 23.541], [8.055, 5.92, 19.936], [9.779, 9.869, 21.732], [8.06, 8.435, 19.666], [9.691, 5.615, 17.902], [6.276, 4.616, 21.726], [1.198, 9.895, 17.324], [1.065, 0.669, 19.982], [4.528, 7.098, 23.485], [2.775, 7.146, 21.532], [9.787, 7.149, 21.532], [9.836, 0.193, 17.994], [8.025, 5.731, 22.014], [0.875, 8.487, 18.984], [2.773, 4.619, 21.73], [8.026, 0.481, 22.018], [4.528, 9.54, 23.543], [8.025, 9.541, 23.544], [1.029, 9.545, 23.548], [2.652, 7.479, 19.381], [9.55, 4.394, 13.527], [4.345, 8.543, 19.843], [2.304, 4.353, 13.788], [7.545, 0.975, 13.483], [1.557, 1.258, 11.585], [6.343, 6.171, 17.974], [0.187, 8.5, 13.514], [4.293, 5.552, 16.026], [4.642, 9.689, 12.372], [6.207, 8.19, 13.351], [6.99, 2.368, 16.015], [1.219, 4.768, 18.413], [7.86, 5.994, 13.75], [4.369, 9.931, 18.376], [8.552, 2.781, 12.6], [0.783, 0.74, 15.854]]}, "structure_after_r2SCAN": {"cell_angstrom": [10.5, 10.5, 29.0], "elements": "Si Si Si O O Si O Si O O O O O Si O Si O Si O O O Si O O Si O O O O O Si Si Si O Si Si O Si O O O O Si O Si O O O O O Si Si O O O Si Si O O O Si O O Si O O O O O O O O O O Hf O Hf Hf Hf O O Hf O O O O O O Hf Hf O Hf Hf O O Hf Hf O O Hf Hf Hf O O O Hf O Hf O Hf Hf O O O O O Hf O O Hf O O O O O O O O O O Hf O O O O O Hf O O Hf O O O Hf Mg O Ca Mg Ca O O O Ca O Ca Mg O Mg O O", "tags": "0111111110000101010111011111001000110011111001111100000000010000100101112111222211211221122121221212212121112212111211221111212112112221212222211111111111111111", "positions_angstrom": [[6.223, 4.49, 6.82], [6.002, 4.194, 9.882], [8.357, 2.764, 11.015], [3.116, 2.478, 12.473], [8.207, 9.771, 12.811], [1.276, 5.663, 11.146], [0.928, 4.961, 9.703], [9.752, 9.612, 12.817], [2.915, 5.572, 11.364], [4.187, 0.811, 6.169], [7.568, 8.087, 6.271], [6.368, 3.982, 8.348], [7.666, 4.291, 6.072], [6.641, 6.6, 12.795], [9.73, 7.758, 7.752], [4.552, 2.194, 11.791], [4.166, 2.169, 8.364], [5.839, 8.69, 14.87], [9.373, 4.705, 8.007], [0.27, 2.61, 18.753], [0.924, 8.092, 15.833], [0.473, 7.231, 14.529], [4.89, 8.663, 6.625], [2.416, 9.6, 11.465], [10.147, 1.399, 14.822], [5.207, 5.606, 9.869], [7.163, 6.999, 11.259], [6.472, 9.491, 10.71], [3.679, 10.112, 8.463], [10.27, 10.38, 7.48], [7.342, 10.462, 9.699], [9.988, 9.17, 8.494], [6.169, 7.696, 7.08], [6.127, 0.39, 8.645], [6.225, 7.922, 10.303], [4.404, 6.109, 11.193], [9.416, 6.224, 5.723], [9.2, 7.764, 6.218], [9.752, 3.037, 10.209], [1.011, 7.252, 11.013], [1.916, 6.54, 14.215], [-0.006, 0.468, 13.426], [1.213, 8.834, 10.742], [8.571, 9.499, 9.171], [10.389, 3.931, 9.019], [4.658, 7.726, 10.886], [7.812, 1.324, 10.425], [7.402, 4.032, 10.652], [10.399, 9.667, 11.301], [0.311, 2.868, 14.472], [9.216, 4.729, 6.376], [3.746, 9.859, 6.843], [6.428, 7.874, 8.704], [5.076, 3.48, 6.215], [2.205, 9.547, 6.302], [0.645, 10.102, 6.147], [0.906, 2.618, 6.477], [0.977, 9.071, 9.114], [0.717, 1.18, 5.675], [4.943, 3.298, 10.684], [3.995, 2.358, 6.743], [5.842, 6.102, 6.782], [2.51, 2.918, 6.351], [4.596, 0.791, 9.126], [4.314, 0.891, 10.711], [0.59, 2.769, 8.097], [10.373, 3.712, 5.8], [0.58, 4.883, 12.353], [10.183, 8.895, 5.452], [7.051, 8.105, 15.773], [5.7, 1.698, 12.756], [5.278, 5.682, 12.495], [9.302, 4.281, 21.626], [2.192, 5.846, 17.683], [7.346, 4.449, 18.218], [9.966, 6.007, 14.921], [0.553, 0.146, 21.919], [5.802, 8.055, 23.016], [2.298, 2.808, 23.018], [5.802, 9.529, 21.627], [4.003, 5.642, 19.674], [9.365, 1.315, 19.318], [5.801, 1.556, 21.433], [8.521, 1.469, 14.988], [5.864, 10.253, 14.521], [4.05, 1.512, 23.391], [0.552, 1.517, 23.391], [2.717, 3.303, 18.404], [4.035, 4.658, 17.829], [9.302, 2.81, 23.018], [2.303, 9.531, 21.633], [9.337, 6.885, 19.2], [5.799, 2.807, 23.018], [8.905, 7.735, 17.274], [0.552, 6.765, 23.392], [9.305, 8.059, 23.02], [6.019, 1.52, 19.177], [2.302, 1.559, 21.433], [6.462, 0.646, 17.461], [4.051, 0.145, 21.918], [4.049, 5.393, 21.912], [7.537, 9.283, 17.812], [5.805, 6.805, 21.429], [4.138, 0.738, 19.619], [7.548, 1.512, 23.39], [8.22, 6.299, 15.903], [5.541, 3.207, 17.989], [2.123, 1.609, 19.265], [7.553, 6.762, 23.385], [0.551, 5.398, 21.916], [5.654, 7.245, 19.394], [0.548, 3.959, 23.445], [4.358, 8.168, 15.305], [7.825, 2.709, 19.061], [5.616, 8.753, 18.034], [4.05, 3.953, 23.439], [2.896, 7.026, 15.997], [0.562, 5.689, 19.801], [9.308, 1.561, 21.435], [2.302, 8.057, 23.018], [2.274, 0.281, 17.823], [7.456, 4.446, 16.154], [2.648, 8.307, 17.572], [7.51, 0.252, 19.788], [7.55, 3.954, 23.441], [7.575, 5.598, 19.826], [9.304, 9.531, 21.632], [7.628, 8.094, 19.444], [9.214, 5.321, 17.783], [5.801, 4.278, 21.626], [0.738, 9.574, 17.335], [0.585, 0.339, 19.868], [4.053, 6.76, 23.385], [2.3, 6.808, 21.431], [9.312, 6.811, 21.432], [9.346, -0.144, 17.912], [7.55, 5.393, 21.914], [0.459, 8.168, 18.984], [2.298, 4.281, 21.63], [7.551, 0.143, 21.918], [4.054, 9.202, 23.443], [7.55, 9.203, 23.444], [0.554, 9.207, 23.448], [2.228, 7.131, 19.323], [9.561, 4.23, 13.543], [3.895, 8.213, 19.814], [2.283, 4.205, 13.963], [7.365, 0.847, 13.427], [1.354, 1.219, 11.8], [5.831, 5.892, 17.848], [-0.188, 8.225, 13.458], [3.708, 5.107, 15.848], [4.603, 9.685, 12.378], [5.994, 7.982, 13.364], [6.599, 2.197, 15.908], [0.789, 4.424, 18.305], [7.689, 5.92, 13.775], [3.893, 9.616, 18.363], [8.605, 2.72, 12.572], [0.394, 0.49, 15.915]]}, "run_times": ["melt and quench of 2 cells with the learned potential PET-MAD, 64 runs (160 atoms): 2,110 to 10,808 s each on 4 vCPUs (AMD EPYC, Intel Xeon).", "r²SCAN relaxation, 128 runs (160 atoms): 82 to 822 s each on 16 vCPUs (AMD EPYC, Intel Xeon).", "HSE06 single point, 4 runs (160 atoms): 378 to 899 s each on 16 vCPUs (AMD EPYC, Intel Xeon)."]}